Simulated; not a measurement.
{"formula": "Zr3Co2Zn", "space_group": "P4/mmm", "property": "magnetic ground state among collinear orders", "method": {"name": "r²SCAN", "program": "dft", "known_error": "On metals of V to Ni other than oxides and halides in our tests, it told rightly whether a magnet has a net moment or is an antiferromagnet in 82 of 96, made strong magnets' net moments 14% too large on average, and gave moments to 13 of 22 that have no magnetic order. Its competing phases and elements may have used any of our builds. Put on one zero, their energies agreed within 0.13 meV per atom in nine of ten, but about one magnetic run in fifty ended in another state."}, "notes": ["The moments are spins alone, and a site's is that within a sphere whose radius is about 0.4 of its atom's shortest bond.", "A label such as Zr1 counts that element's sites, in the structure's order.", "r²SCAN puts the magnetic metals Cr, Fe and Co too low in energy beside many of their compounds, so one that has been made can seem unstable, most of all where that element is among its competing phases.", "Plain r²SCAN's moments in the antiferromagnetic metals that we tested were about right where the measured ones are large, but 1 to 2 μB too high where those are about 2 μB or less. Plain r²SCAN also gives moments, small or large, to many metals that have no magnetic order."], "caution": "Some of these results are doubtful; see the notes after them.", "values": {"magnetic_order": "antiferromagnetic", "kind_of_order_is_decided_in_this_method": true, "net_moment_μB_per_formula_unit": 0.0, "site_moments_μB": {"Zr1": [0.25, -0.25], "Co": [1.56, -1.56]}, "list_of_orders": [{"order": "the ground state's order (spins opposed in none of the Co–Co pairs at 3.24 Å and all at 6.58 Å)", "energy_meV_per_magnetic_atom": -5.2}, {"order": "parallel spins", "energy_meV_per_magnetic_atom": 0}, {"order": "spins opposed in 1/5 of the Co–Co pairs at 3.24 Å and none at 6.58 Å", "energy_meV_per_magnetic_atom": 26}, {"order": "spins opposed in 2/5 of the Co–Co pairs at 3.24 Å and all at 6.58 Å", "energy_meV_per_magnetic_atom": 48}, {"order": "spins opposed in all of the Co–Co pairs at 3.24 Å and all at 6.58 Å", "energy_meV_per_magnetic_atom": 97}]}, "structure": {"cell": {"a": 3.229, "c": 9.872}, "sites": [["Zr", "1a", 0, 0, 0], ["Zr", "2g", 0, 0, 0.324], ["Co", "2h", 0.5, 0.5, 0.1642], ["Zn", "1d", 0.5, 0.5, 0.5]], "relaxed_in": "r²SCAN", "starting_structure": "a calculated one from the Alexandria database"}, "ground_state": {"method": "r²SCAN", "program": "dft", "energy_above_hull_meV_per_atom": 10}, "notes_on_the_results": {"notes": ["By their coarse meshes of k-points, the list's energies can be several meV off.", "Spins are parallel out to 6.46 Å, and opposed in all of the Co–Co pairs at 6.63 Å and in none at 7.22 Å. The spins form (001) layers 3.2 to 6.6 Å apart, two up and two down.", "This is the lowest state found from 14 collinear starts. The list's distances and energies, per Co, are from rougher runs with fewer k-points, on the structure relaxed from parallel spins. With the two compared states relaxed and with the full k-points, this state lies 9.1 meV per Co below parallel spins. The list leaves out further states, from +49 up."]}}